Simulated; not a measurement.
{"formula": "NaAlGe", "space_group": "P4/nmm", "property": "relaxed structure and ground state", "method": {"name": "BEEF-vdW", "program": "VASP 6.6.1", "in_general": "The crystal is relaxed with density functional theory in VASP, a plane-wave PAW code, using BEEF-vdW, a nonlocal van der Waals functional that was trained on molecules, solids and surfaces, with spin. DFT starts from a learned potential's guess (PET-MAD or PET-OMat) where that lies near the starting structure, and from the starting structure too where the guess goes far. A few collinear magnetic orders are tried wherever a moment survives, and the relaxation keeps the starting symmetry unless such an order lowers it. All this is at 0 K, for perfectly ordered crystals, without zero-point energy, spin–orbit coupling or a Hubbard U. VASP gives the energies, forces and stresses, and our own optimiser moves the atoms and the cell, with the stress corrected for the finite cutoff."}, "values": {"volume_Å3_per_atom": 21.64, "density_g_per_cm3": 3.14, "formation_energy_eV_per_atom": -0.183, "band_gap_eV": 0.0, "magnetic_order": "none"}, "structure": {"origin_choice": 2, "cell": {"a": 4.176, "c": 7.446}, "sites": [["Na", "2c", 0.25, 0.25, 0.3599], ["Al", "2a", 0.75, 0.25, 0], ["Ge", "2c", 0.25, 0.25, 0.7831]], "relaxed_in": "BEEF-vdW", "starting_structure": "a measured one from the Crystallography Open Database", "before_relaxation": {"space_group": "P4/nmm", "origin_choice": 2, "cell": {"a": 4.164, "c": 7.427}, "sites": [["Na", "2c", 0.25, 0.25, 0.382], ["Al", "2a", 0.75, 0.25, 0], ["Ge", "2c", 0.25, 0.25, 0.783]]}}, "measured": ["Measured at an unlisted temperature: a = 4.164 Å and c = 7.427 Å (Zeitschrift für Naturforschung B 34, 352, 1979; COD 7221266). The relaxed volume is 0.8% larger. In the measured cell, the relaxed fractional coordinates put every atom within 0.17 Å of its measured place. One Na atom's 4 nearest Na in the measured crystal lie at a mean of 3.43 Å, and in the relaxed one the same atoms lie at a mean of 3.62 Å. One Na atom's 4 nearest Al in the measured crystal lie at a mean of 3.52 Å, and in the relaxed one the same atoms lie at a mean of 3.40 Å. Either the calculation or the measurement may be at fault, since published coordinates are often much less sure than the cell."], "notes_on_the_results": {"notes": ["Relaxed NaAlGe: space group P4/nmm, 6 atoms in the primitive cell, 21.64 Å³ per atom, 3.14 g/cm³", "Neighbours: Na has 5 Ge (4 at 3.14 and 1 at 3.15 Å), 4 Al at 3.40 Å and 4 Na at 3.62 Å. Al has 4 Ge at 2.64 Å, 4 Al at 2.95 Å and 4 Na at 3.40 Å. Ge has 4 Al at 2.64 Å and 5 Na (4 at 3.14 and 1 at 3.15 Å).", "DFT ends in this structure both from the starting structure and from a learned potential's guess.", "Formation energy: −0.183 eV per atom, from bcc Na (space group Im-3m), fcc Al (space group Fm-3m) and Ge (space group Fd-3m).", "Magnetism: no moments survive from a start with parallel spins.", "Band gap (BEEF-vdW): none, as the valence and conduction bands overlap, by at least 0.25 eV. The density of states at the Fermi level, averaged over about 0.1 eV, is 0.17 per eV per atom."]}, "run_times": {"this_calculation": ["VASP, BEEF-vdW single point, 3 runs (6 atoms): from 25 s (36 k-points, spin-polarised, light settings) to 53 s (384 k-points) on 16 vCPUs (AMD EPYC), summing to 1.8 min.", "The learned potential PET-OMat, finite-difference Hessian to precondition DFT's relaxation, 2 runs (6 atoms): 8 to 10 s each on 4 vCPUs (Intel Xeon).", "VASP, BEEF-vdW relaxation, 2 runs (6 atoms, 4 steps): 35 s (75 k-points) and 54 s (150 k-points) on 16 vCPUs (Intel Xeon).", "VASP, BEEF-vdW single point with band energies (6 atoms, 384 k-points, bands at 494 k-points): 3.1 min on 16 vCPUs (Intel Xeon).", "Together these used 1.7 vCPU-hours."]}}